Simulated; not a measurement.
{"formula": "ZnSe2O5", "space_group": "C2/c", "property": "surface energy and band edges", "of": {"face": "(1 1 0)", "termination": "Se, with O at 0.40 Å beneath it as cut"}, "method": {"name": "r²SCAN on a slab, with HSE06 for the band edges that are marked so", "program": "dft", "known_error": "In our tests on ten faces, ionisation energies were on average 0.4 eV off in HSE06 and 0.8 in r²SCAN, and up to 1.1 and 1.7 too low (MgO), and seven faces' affinities 0.3 and 0.4 eV off on average, and up to 0.9 and 1.2; the surface energy is untested."}, "notes": ["The cut parts a slightly buckled plane of atoms, and a face that ends in the whole plane can have very different values.", "The cut breaks 10.9 Se–O (1.66 to 1.82 Å) bonds per nm², for the two new faces together.", "The slab is bare and stoichiometric. A learned potential (PET-OMat) chose its cut and starting positions, from which r²SCAN relaxed it, with its middle held. A reconstruction may have been missed.", "The remaining notes are on the crystal's structure and ground state.", "The gap in r²SCAN is typically 20 to 30% too narrow, by our tests."], "caution": "Some of these results are doubtful; see the notes after them.", "values": {"surface_energy_J_per_m2": 0.28, "ionisation_energy_eV": 6.42, "electron_affinity_eV": 2.94, "ionisation_energy_hse06_eV": 7.0, "electron_affinity_hse06_eV": 2.52, "gap_at_face_eV": 3.48, "tensile_surface_stress_averaged_over_directions_N_per_m": 1.0, "outer_atoms_move_out_from_slab_middle_A": {"Se": -0.24}}, "structure": {"cell": {"a": 7.96, "b": 10.628, "c": 5.749, "beta": 118.08}, "sites": [["Zn", "4e", 0, 0.0795, 0.25], ["Se", "8f", 0.1524, 0.3566, 0.1242], ["O", "4e", 0, 0.4227, 0.25], ["O", "8f", 0.1481, 0.0663, 0.6627], ["O", "8f", 0.1908, 0.2091, 0.2336]], "relaxed_in": "r²SCAN", "starting_structure": "a guess, made by putting other elements into another crystal's structure, and relaxing or resizing it with learned potentials", "slab": {"atoms": 48, "thickness_A": 17.6, "surface_cell": {"a": 5.75, "b": 6.64, "gamma": 73.6}}}, "ground_state": {"method": "r²SCAN", "program": "dft", "energy_above_hull_meV_per_atom": 7, "magnetic_order": "none"}, "notes_on_the_results": {"notes": ["Relaxing forms new Se–O bonds of 1.67 Å in place of severed ones.", "It moves Se atoms by up to 1.1 Å, so the values are of a face that has rearranged, and may no longer end as it was cut.", "The surface stress isn't converged with thickness: a thinner slab gives 0.7 N/m.", "The remaining notes are on the crystal's structure and ground state.", "The crystal lies 7 meV per atom above another structure of this formula, one from the Materials Project in space group Pbcn."]}, "run_times": {"this_property": ["The learned potential PET-OMat, first guess at the structure, which DFT may not use (16 atoms): 12 s on 4 vCPUs (AMD EPYC).", "The learned potential PET-OMat, screening and relaxations of candidate slabs, 3 runs (at most 128 atoms): from 1.9 min (1 face) to 11 min (12 faces) on 16 vCPUs, summing to 15 min.", "r²SCAN relaxation in a fixed cell, 6 runs (9 k-points, cell with vacuum): from 13 s (32 atoms, 5 steps) to 77 s (80 atoms, 6 steps) on 16 vCPUs, summing to 3.4 min.", "r²SCAN single point, 5 runs (cell with vacuum): from 10 s (48 atoms, 16 k-points) to 28 s (80 atoms, 12 k-points) on 16 vCPUs (AMD EPYC), summing to 82 s.", "r²SCAN single point, 7 runs: from 11 s (32 atoms, 6 k-points, cell with vacuum) to 40 s (32 atoms, 12 k-points, cell with vacuum) on 4 vCPUs, summing to 3.0 min.", "r²SCAN single point with band energies, 3 runs (cell with vacuum): from 23 s (48 atoms, 16 k-points, bands at 29 k-points) to 91 s (80 atoms, 12 k-points, bands at 20 k-points) on 16 vCPUs, summing to 2.4 min.", "r²SCAN single point with band energies, 2 runs (16 atoms, bands at 1 k-point): 10 s (24 k-points) and 11 s (36 k-points) on 4 vCPUs (Intel Xeon).", "HSE06 single point with band energies (16 atoms, 24 k-points, bands at 3 k-points): 33 s on 16 vCPUs (Intel Xeon).", "HSE06 single point, 3 runs (cell with vacuum): from 31 s to 36 s (both of those: 32 atoms, 6 k-points) on 16 vCPUs, summing to 99 s.", "Together these used 6.7 vCPU-hours.", "These runs were for 3 cuts of its faces together."]}}